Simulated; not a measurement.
{"material": "amorphous SiO₂/largely crystalline HfO₂ with an oxide layer of Tm", "family": "dipole layers between amorphous silica and largely crystalline hafnia", "design": {"dopant": "Tm", "codopant": null, "share": 50}, "added_cations_1e14_per_cm2": {"Tm": 7.26}, "method": "Learned potentials made this structure. NEP89 quenched the two films, and PET-MAD relaxed them, and then, with every mass set to 25 u, melted the middle of the stack at 5000 K, held it at 3200 K for 4.5 ps, cooled it to 1400 K in 9 ps and then to 100 K, and relaxed it. r²SCAN in our DFT code at 500 eV (PAW, Γ point, dipole correction) then relaxed it for up to 12 steps, towards 0.12 eV/Å. Atoms tagged 0 stayed where the potentials put them, and those tagged 2 moved as one body. The undoped stacks' and crystalline oxides' values were calculated beforehand in our DFT code, with the same PAW files. A threshold shift is the vacuum step of a blank, which is the same stack with a layer of HfO₂, less this stack's. The learned potential is poor for open 4f shells, so it melted Lu in place of Tm, and only the DFT relaxation tells the two apart. There Tm is trivalent, with its 4f electrons held in the core, so their levels are left out of the gap.", "check_against_measurements": "This method missed its check: for six elements, differences between mean shifts were 0.32 V off, where 0.25 was allowed and predicting no change gives 0.44. That supports a large change's direction, and not its size. The other quantities are unchecked. No measured shift was compared for Tm.", "limits": "There is no silicon channel, gate metal or fixed charge, and the layer was put at the interface by hand. The potentials have no explicit long-range electrostatics. PET-MAD's energies favour large dipoles more than r²SCAN's do, so it probably exaggerates differences between layers. The slab's free faces can set its gap. The melt's height is fixed by an assumed volume for each oxide, which the added thickness mostly repeats.", "note": "This is one small glass. Its step scatters from glass to glass by 0.6 to 1.2 V, depending on the layer, so only the mean of many is a prediction. A state's shares are as our DFT code divides it among the atoms, and another division would give other shares.", "caution": "Some of these results are doubtful; see the notes after them.", "zero_of_the_shifts": "The blank only adds HfO₂ to HfO₂, which should shift nothing, yet its vacuum step lies 0.26 ± 0.05 V from that of the stack with no layer, for an unknown cause. So the zero of these shifts is unsure by about that much, and those from the blank were mostly more negative than the measured ones.", "threshold_shift_of_all_cells_V": {"mean": -0.266, "standard_error": 0.083, "cells": 126, "mean_from_the_stack_with_no_layer": -0.01}, "r2SCAN": {"vacuum_step_hafnia_less_silica_eV": -1.113, "slab_gap_eV": 4.222, "highest_filled_state_shares": {"O": 0.95, "Si": 0.0, "Hf": 0.05, "Tm": 0.0}, "lowest_empty_state_shares": {"O": 0.56, "Si": 0.01, "Hf": 0.31, "Tm": 0.12}, "threshold_shift_V": -0.509, "largest_force_left_eV_per_angstrom": 0.113, "dopants": {"Tm": {"effective_coordination_number": 4.92, "oxygen_bond_angstrom": 2.215, "share_of_its_oxygens_on_Si": 0.42, "share_of_its_oxygens_on_Hf": 0.65}}, "Si_O_Si_bridges": 42, "oxygens_on_one_Si": 12, "O_O_bonds": 0}, "structure_from_the_learned_potentials": {"cell_angstrom": [10.5, 10.5, 29.0], "elements": "O Si O Si O O O Si Si Si Si O O O O O O O Si O O O O O O O O Si Si O O O Si Si Si Si O O O O O Si O Si Si O O Si O O O Si Si Si O O Si O O O O O O O O O O Si Si O O Si O O O O Hf O Hf O Hf O O O O O O O Hf O O O O Hf O Hf Hf Hf Hf Hf O O O O O O O O Hf Hf O O O O O O O O Hf Hf O O Hf O Hf O O Hf O Hf O Hf O O Hf O Hf O Hf Hf O Hf O O O Tm Tm Tm O O Tm O O Tm O O Tm Tm O O Tm O O O", "tags": "11100011011101111000110011011101001011001111000111100000000100000100000112211211111112122112122122112222121111211122211212222222211211212212112211111111111111111111", "positions_angstrom": [[9.202, 1.722, 12.786], [3.142, 2.214, 12.102], [6.4, 2.564, 9.932], [8.991, 2.382, 6.352], [5.299, 9.043, 7.251], [9.316, 6.219, 5.266], [1.798, 2.964, 12.779], [9.614, 1.65, 11.209], [4.609, 7.704, 7.834], [1.265, 4.46, 13.239], [5.993, 2.792, 11.507], [1.884, 9.732, 9.834], [9.418, 9.768, 7.614], [0.216, 0.475, 11.253], [7.124, 5.319, 9.724], [2.996, 6.974, 11.335], [4.174, 5.26, 9.62], [3.86, 3.095, 8.139], [1.38, 1.75, 6.711], [6.755, 5.609, 5.259], [0.182, 4.125, 14.462], [4.643, 7.779, 9.431], [10.026, 8.776, 5.265], [5.055, 3.831, 6.0], [6.756, 4.187, 12.115], [8.512, 1.153, 10.126], [8.08, 2.36, 7.706], [4.297, 6.622, 10.52], [0.351, 4.516, 10.368], [6.983, 6.946, 13.814], [10.437, 7.407, 7.464], [4.397, 3.153, 11.676], [5.292, 5.45, 5.932], [2.692, 6.386, 6.283], [2.535, 0.65, 9.368], [8.342, 5.941, 8.892], [5.585, 6.438, 11.5], [9.807, 5.459, 9.557], [0.071, 2.704, 6.624], [8.96, 0.892, 5.648], [1.786, 4.26, 9.633], [0.661, 9.474, 10.855], [0.632, 5.15, 11.895], [5.698, 7.621, 14.563], [9.948, 10.167, 6.115], [8.339, 5.241, 7.451], [8.464, 3.611, 5.433], [7.413, 1.625, 9.026], [8.341, 6.318, 11.772], [4.192, 7.719, 14.018], [3.534, 1.3, 13.373], [4.161, 2.634, 6.617], [5.199, 0.071, 7.766], [8.218, 5.172, 5.832], [0.951, 0.298, 6.113], [2.693, 2.35, 5.946], [10.4, 7.28, 5.833], [2.547, 5.174, 7.376], [3.906, 0.121, 8.744], [10.07, 8.682, 9.963], [8.208, 7.57, 8.733], [5.4, 6.366, 7.299], [3.919, 6.022, 5.249], [6.625, 0.3, 8.474], [1.715, 1.569, 8.274], [2.721, 1.494, 10.735], [4.995, 1.237, 6.64], [9.597, 8.398, 8.463], [3.162, 4.442, 8.704], [3.12, 7.67, 7.177], [1.366, 6.71, 5.431], [6.989, 5.655, 11.303], [6.115, 9.091, 15.132], [1.872, 9.774, 23.747], [1.873, 6.276, 23.751], [0.432, 9.734, 20.072], [7.522, 2.15, 17.002], [1.871, 2.774, 23.747], [4.157, 1.942, 15.134], [7.806, 5.341, 19.02], [5.741, 9.93, 16.927], [8.45, 2.549, 18.721], [8.771, 9.469, 14.095], [5.42, 6.31, 20.109], [0.124, 6.199, 19.951], [4.278, 4.527, 21.738], [6.044, 7.988, 17.873], [9.527, 4.532, 21.736], [3.023, 8.025, 23.323], [5.564, 9.816, 20.17], [3.709, 0.212, 16.058], [9.531, 8.024, 21.738], [0.513, 1.292, 17.723], [3.02, 1.025, 23.32], [6.798, 1.027, 21.934], [0.967, 7.934, 19.368], [0.437, 9.774, 22.218], [5.688, 6.276, 22.222], [10.476, 5.69, 15.997], [4.688, 8.113, 19.509], [9.524, 1.031, 21.735], [1.552, 4.527, 21.933], [9.564, 9.778, 23.686], [9.562, 2.779, 23.687], [2.722, 4.309, 19.086], [9.565, 6.276, 23.693], [8.832, 6.834, 16.712], [1.75, 6.028, 16.575], [1.996, 10.464, 17.159], [9.49, 4.499, 19.502], [6.802, 4.528, 21.932], [6.074, 1.375, 15.482], [10.448, 4.308, 17.685], [0.819, 8.795, 17.543], [4.274, 1.026, 21.737], [7.124, 6.276, 23.75], [4.314, 9.777, 23.695], [8.742, 1.833, 15.421], [4.561, 4.559, 19.586], [8.269, 1.027, 23.319], [0.798, 0.039, 15.472], [4.314, 6.274, 23.691], [8.274, 8.025, 23.322], [1.557, 8.026, 21.931], [3.02, 4.524, 23.321], [7.121, 2.778, 23.748], [6.804, 8.025, 21.933], [5.684, 2.777, 22.221], [7.123, 9.775, 23.748], [4.552, 0.976, 19.514], [5.11, 5.0, 17.726], [5.685, 9.775, 22.222], [0.332, 2.86, 19.999], [2.827, 7.495, 19.341], [0.435, 2.777, 22.218], [3.996, 9.672, 18.249], [8.272, 4.527, 23.321], [1.549, 1.026, 21.931], [1.597, 3.05, 18.111], [0.437, 6.277, 22.222], [2.801, 1.416, 18.674], [6.953, 6.085, 17.435], [4.279, 8.032, 21.74], [4.311, 2.776, 23.69], [2.7, 3.017, 16.299], [9.246, 7.736, 12.998], [6.603, 4.799, 14.408], [9.804, 1.053, 19.493], [7.398, 4.21, 16.3], [5.581, 6.353, 15.676], [0.063, 1.813, 14.468], [5.338, 2.788, 20.078], [0.003, 7.148, 14.566], [9.533, 9.108, 16.059], [4.794, 3.847, 14.73], [5.824, 1.252, 17.976], [2.327, 7.412, 13.193], [7.502, 0.67, 13.981], [10.172, 3.066, 10.666], [7.87, 10.357, 17.042], [3.615, 5.163, 16.028], [6.384, 1.59, 12.466], [0.732, 8.6, 12.211], [2.396, 5.382, 13.893]]}, "structure_after_r2SCAN": {"cell_angstrom": [10.5, 10.5, 29.0], "elements": "O Si O Si O O O Si Si Si Si O O O O O O O Si O O O O O O O O Si Si O O O Si Si Si Si O O O O O Si O Si Si O O Si O O O Si Si Si O O Si O O O O O O O O O O Si Si O O Si O O O O Hf O Hf O Hf O O O O O O O Hf O O O O Hf O Hf Hf Hf Hf Hf O O O O O O O O Hf Hf O O O O O O O O Hf Hf O O Hf O Hf O O Hf O Hf O Hf O O Hf O Hf O Hf Hf O Hf O O O Tm Tm Tm O O Tm O O Tm O O Tm Tm O O Tm O O O", "tags": "11100011011101111000110011011101001011001111000111100000000100000100000112211211111112122112122122112222121111211122211212222222211211212212112211111111111111111111", "positions_angstrom": [[9.187, 1.859, 12.679], [3.092, 2.258, 12.012], [6.338, 2.564, 9.829], [8.991, 2.382, 6.352], [5.299, 9.043, 7.251], [9.316, 6.219, 5.266], [1.753, 3.058, 12.609], [9.598, 1.734, 11.118], [4.609, 7.704, 7.834], [1.348, 4.586, 13.131], [5.912, 2.694, 11.406], [1.804, 9.715, 9.688], [9.418, 9.768, 7.614], [0.212, 0.573, 11.136], [7.14, 5.317, 9.719], [3.003, 7.052, 11.312], [4.159, 5.276, 9.614], [3.86, 3.095, 8.139], [1.38, 1.75, 6.711], [6.755, 5.609, 5.259], [0.318, 4.259, 14.385], [4.709, 7.76, 9.434], [10.026, 8.776, 5.265], [5.055, 3.831, 6.0], [6.687, 4.029, 12.026], [8.481, 1.173, 10.097], [8.08, 2.36, 7.706], [4.295, 6.624, 10.531], [0.356, 4.568, 10.326], [6.999, 7.558, 13.546], [10.437, 7.407, 7.464], [4.341, 3.155, 11.519], [5.292, 5.45, 5.932], [2.692, 6.386, 6.283], [2.52, 0.627, 9.334], [8.342, 5.941, 8.892], [5.573, 6.324, 11.525], [9.801, 5.556, 9.574], [0.071, 2.704, 6.624], [8.96, 0.892, 5.648], [1.776, 4.258, 9.596], [0.634, 9.559, 10.782], [0.646, 5.238, 11.808], [5.708, 8.074, 14.374], [9.948, 10.167, 6.115], [8.339, 5.241, 7.451], [8.464, 3.611, 5.433], [7.392, 1.629, 8.997], [8.203, 5.99, 12.131], [4.184, 8.078, 13.886], [3.497, 1.47, 13.346], [4.161, 2.634, 6.617], [5.199, 0.071, 7.766], [8.218, 5.172, 5.832], [0.951, 0.298, 6.113], [2.693, 2.35, 5.946], [10.4, 7.28, 5.833], [2.547, 5.174, 7.376], [3.906, 0.121, 8.744], [9.988, 8.71, 9.993], [8.208, 7.57, 8.733], [5.4, 6.366, 7.299], [3.919, 6.022, 5.249], [6.625, 0.3, 8.474], [1.715, 1.569, 8.274], [2.692, 1.399, 10.732], [4.995, 1.237, 6.64], [9.597, 8.398, 8.463], [3.162, 4.442, 8.704], [3.12, 7.67, 7.177], [1.366, 6.71, 5.431], [6.948, 5.49, 11.293], [6.131, 9.556, 14.93], [2.042, 10.148, 23.47], [2.043, 6.65, 23.474], [0.599, 10.126, 19.819], [7.619, 2.672, 16.716], [2.04, 3.148, 23.47], [4.292, 2.285, 14.956], [8.031, 5.798, 18.739], [5.909, 10.322, 16.782], [8.59, 2.986, 18.45], [8.949, 9.659, 14.016], [5.594, 6.667, 19.837], [0.308, 6.544, 19.705], [4.447, 4.9, 21.461], [6.172, 8.342, 17.646], [9.696, 4.906, 21.459], [3.192, 8.399, 23.046], [5.774, 10.196, 19.896], [3.884, 0.6, 15.946], [9.7, 8.398, 21.461], [0.645, 1.617, 17.473], [3.189, 1.398, 23.043], [6.967, 1.401, 21.657], [1.145, 8.292, 19.184], [0.606, 10.148, 21.941], [5.857, 6.65, 21.945], [10.583, 5.953, 15.763], [4.849, 8.483, 19.279], [9.693, 1.405, 21.458], [1.722, 4.9, 21.656], [9.733, 10.152, 23.409], [9.731, 3.152, 23.41], [2.959, 4.756, 18.551], [9.734, 6.65, 23.416], [9.002, 7.25, 16.404], [1.873, 6.454, 16.145], [2.163, 10.779, 16.983], [9.646, 4.858, 19.25], [6.971, 4.901, 21.655], [6.23, 1.742, 15.326], [10.637, 4.67, 17.46], [0.981, 9.103, 17.368], [4.443, 1.4, 21.46], [7.294, 6.65, 23.473], [4.484, 10.151, 23.418], [8.862, 2.045, 15.309], [4.729, 4.936, 19.301], [8.438, 1.4, 23.042], [0.986, 0.274, 15.307], [4.484, 6.647, 23.414], [8.443, 8.399, 23.045], [1.726, 8.399, 21.654], [3.189, 4.898, 23.044], [7.29, 3.152, 23.472], [6.974, 8.398, 21.656], [5.853, 3.151, 21.944], [7.292, 10.148, 23.471], [4.708, 1.352, 19.285], [5.423, 5.271, 17.471], [5.854, 10.149, 21.945], [0.496, 3.201, 19.728], [2.999, 7.832, 19.104], [0.604, 3.15, 21.941], [4.121, 10.047, 18.09], [8.441, 4.9, 23.044], [1.718, 1.399, 21.654], [1.737, 3.363, 17.883], [0.606, 6.651, 21.945], [2.936, 1.787, 18.488], [7.123, 6.508, 17.176], [4.449, 8.405, 21.463], [4.48, 3.149, 23.413], [2.835, 3.316, 16.069], [9.171, 7.885, 12.829], [6.755, 5.281, 14.105], [9.876, 1.395, 19.202], [7.659, 4.662, 15.967], [5.712, 6.76, 15.444], [0.171, 1.982, 14.3], [5.482, 3.176, 19.826], [0.097, 7.083, 14.099], [9.63, 9.472, 16.009], [5.012, 4.17, 14.595], [5.984, 1.663, 17.776], [2.28, 7.539, 13.178], [7.545, 0.79, 13.87], [10.121, 3.14, 10.536], [7.99, 10.593, 16.938], [3.76, 5.433, 15.874], [6.276, 1.442, 12.304], [0.766, 8.748, 12.146], [2.577, 5.435, 13.687]]}, "notes_on_the_results": {"known_limit": "Where our DFT code holds a lanthanide's 4f shell in the core, it uses pslibrary's PAW files with an added f projector. That projector was set by agreement with VASP, so a repeat in VASP isn't wholly independent. "}, "run_times": ["melt and quench of 2 cells with the learned potential PET-MAD, 64 runs (164 atoms): 2,026 to 4,630 s each on 4 vCPUs (AMD EPYC, Intel Xeon).", "r²SCAN relaxation in our DFT code, 127 runs (164 atoms): 117 to 1,345 s each on 16 vCPUs (AMD EPYC, Intel Xeon).", "HSE06 single point in our DFT code, 4 runs (164 atoms): 503 to 930 s each on 16 vCPUs (AMD EPYC, Intel Xeon)."]}